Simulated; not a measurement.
{"formula": "PbBeGeO4", "space_group": "Cm", "property": "Bader charges", "method": {"name": "r²SCAN, with Bader's analysis of the density", "program": "our DFT code", "known_error": "In our tests on over 100 crystals, our DFT code's and VASP's mean charges of an element differed by 0.01 e in the median, and by about 0.3 e at most, in perchlorates, where our DFT code's match a calculation with all the electrons."}, "notes": ["A Bader charge is not an oxidation state: in a salt it's usually smaller, and in an alloy it also counts how the atoms share the space.", "Our own script averages the atoms' charges, and gives any maximum of the density on a bond between two like atoms of a non-metal or metalloid to those atoms.", "The values leave out spin–orbit coupling.", "The remaining notes are on the crystal's structure and ground state.", "The gap in r²SCAN is typically 20 to 30% too narrow, by our tests.", "With spin–orbit coupling a gap in r²SCAN is usually too narrow, so it needn't be nearer the real one than the gap without."], "values": {"mean_charges_e": {"Pb": 1.44, "Be": 1.76, "Ge": 2.49, "O": -1.42}, "mean_basin_volumes_Å3": {"Pb": 23.1, "Be": 1.4, "Ge": 7.8, "O": 15.4}}, "structure": {"cell": {"a": 8.621, "b": 5.358, "c": 4.897, "beta": 123.11}, "sites": [["Pb", "2a", 0, 0, 0], ["Be", "2a", 0.255, 0, 0.7236], ["Ge", "2a", 0.502, 0, 0.4703], ["O", "2a", 0.29, 0, 0.0844], ["O", "2a", 0.4576, 0, 0.7773], ["O", "4b", 0.1272, 0.2349, 0.4943]], "relaxed_in": "r²SCAN", "starting_structure": "a calculated one, made by putting other elements into a structure from the Materials Project or the Crystallography Open Database and relaxing it with the learned potential PET-OMat"}, "ground_state": {"method": "r²SCAN", "program": "our DFT code", "energy_above_hull_meV_per_atom": 19, "magnetic_order": "none"}, "run_times": {"this_property": ["Our DFT code, r²SCAN single point with Bader charges (7 atoms, 392 k-points): 22 s on 4 vCPUs (Intel Xeon)."]}}